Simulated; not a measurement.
{"material": "amorphous SiO₂/largely crystalline HfO₂ with an oxide layer of 50% Ce and 50% Sn", "family": "dipole layers between amorphous silica and largely crystalline hafnia", "design": {"dopant": "Sn", "codopant": "Ce", "share": 50}, "added_cations_1e14_per_cm2": {"Ce": 3.63, "Sn": 3.63}, "method": "Learned potentials made this structure. NEP89 quenched the two films, and PET-MAD relaxed them, and then, with every mass set to 25 u, melted the middle of the stack at 5000 K, held it at 3200 K for 4.5 ps, cooled it to 1400 K in 9 ps and then to 100 K, and relaxed it. r²SCAN at 500 eV (PAW, Γ point, dipole correction) then relaxed it for up to 12 steps, towards 0.12 eV/Å. Atoms tagged 0 stayed where the potentials put them, and those tagged 2 moved as one body. The undoped stacks' and crystalline oxides' values were calculated beforehand in the DFT code, with the same PAW files. A threshold shift is the vacuum step of a blank, which is the same stack with a layer of HfO₂, less this stack's.", "check_against_measurements": "This method missed its check: for six elements, differences between mean shifts were 0.32 V off, where 0.25 was allowed and predicting no change gives 0.44. That supports a large change's direction, and not its size. The other quantities are unchecked. No measured shift was compared for Ce. No measured shift was compared for Sn.", "limits": "There is no silicon channel, gate metal or fixed charge, and the layer was put at the interface by hand. The potentials have no explicit long-range electrostatics. PET-MAD's energies favour large dipoles more than r²SCAN's do, so it probably exaggerates differences between layers. The slab's free faces can set its gap. The melt's height is fixed by an assumed volume for each oxide, which the added thickness mostly repeats.", "note": "This is one small glass. Its step scatters from glass to glass by 0.6 to 1.2 V, depending on the layer, so only the mean of many is a prediction. A state's shares are as the DFT code divides it among the atoms, and another division would give other shares.", "zero_of_the_shifts": "The blank only adds HfO₂ to HfO₂, which should shift nothing, yet its vacuum step lies 0.26 ± 0.05 V from that of the stack with no layer, for an unknown cause. So the zero of these shifts is unsure by about that much, and those from the blank were mostly more negative than the measured ones.", "threshold_shift_of_all_cells_V": {"mean": -0.331, "standard_error": 0.055, "cells": 119, "mean_from_the_stack_with_no_layer": -0.073}, "r2SCAN": {"vacuum_step_hafnia_less_silica_eV": -0.889, "slab_gap_eV": 1.792, "highest_filled_state_shares": {"O": 0.95, "Si": 0.0, "Hf": 0.05, "Ce": 0.0, "Sn": 0.0}, "lowest_empty_state_shares": {"O": 0.03, "Si": 0.0, "Hf": 0.0, "Ce": 0.97, "Sn": 0.0}, "threshold_shift_V": -0.933, "largest_force_left_eV_per_angstrom": 0.22, "dopants": {"Ce": {"effective_coordination_number": 4.44, "oxygen_bond_angstrom": 2.203, "share_of_its_oxygens_on_Si": 0.24, "share_of_its_oxygens_on_Hf": 0.59}, "Sn": {"effective_coordination_number": 4.59, "oxygen_bond_angstrom": 2.0, "share_of_its_oxygens_on_Si": 0.5, "share_of_its_oxygens_on_Hf": 0.39}}, "Si_O_Si_bridges": 40, "oxygens_on_one_Si": 16, "O_O_bonds": 0}, "structure_from_the_learned_potentials": {"cell_angstrom": [10.5, 10.5, 29.0], "elements": "O O Si O O O O O O Si Si Si Si O O Si O Si O O O Si Si O O Si O O Si O O O O Si O Si Si O O Si O O O O O O O O Si O O O Si O O O O Si Si Si Si O Si Si O O O O O Si O O Hf O O Hf O Hf Hf O O O Hf Hf O O Hf O Hf O Hf O O O Hf O Hf O O O O O Hf O O O O O O O O O O O O O O O O Hf O O Hf Hf O O O Hf O O Hf Hf O O O Hf O O Hf Hf O Hf Hf Hf O Ce O O O O O O O Sn O O Sn Ce O Ce Sn Sn O O O O O Ce", "tags": "110010010100100011101110111010101001111001101001011001010110000100111010212121212121211122222212111112212222111211112111111211222211222212212122111111111111111111111111", "positions_angstrom": [[10.164, 8.592, 16.565], [4.322, 8.292, 9.735], [0.344, 5.976, 6.035], [9.718, 9.804, 5.223], [3.913, 2.582, 10.109], [4.152, 6.838, 7.722], [7.251, 0.693, 5.108], [8.347, 8.822, 12.084], [0.529, 8.757, 7.342], [9.607, 8.506, 11.15], [0.458, 9.596, 8.714], [3.5, 6.407, 6.294], [5.856, 5.555, 11.538], [6.832, 5.11, 6.585], [0.654, 3.058, 7.766], [5.507, 4.121, 6.453], [7.105, 0.112, 9.529], [3.313, 7.496, 15.277], [8.161, 5.479, 9.09], [6.113, 8.684, 7.727], [1.193, 2.51, 10.189], [5.232, 3.382, 9.545], [8.747, 5.546, 10.644], [4.323, 5.068, 5.838], [3.111, 8.782, 11.917], [1.91, 9.672, 11.285], [4.794, 5.591, 18.34], [5.189, 3.599, 7.961], [0.228, 2.075, 8.988], [5.562, 2.706, 5.581], [7.459, 5.748, 11.677], [8.28, 10.356, 7.311], [3.125, 1.796, 16.269], [6.818, 10.139, 7.994], [4.544, 0.043, 5.191], [8.793, 4.692, 15.696], [2.572, 2.286, 11.008], [5.264, 4.671, 12.752], [9.68, 9.184, 9.645], [5.759, 1.071, 5.744], [3.595, 9.379, 7.342], [3.052, 6.211, 11.313], [6.604, 2.626, 9.918], [9.48, 6.137, 6.964], [9.164, 4.337, 14.169], [8.721, 3.647, 7.315], [3.735, 7.748, 5.332], [1.748, 9.342, 9.698], [0.486, 8.895, 5.708], [9.153, 1.967, 9.342], [0.607, 2.984, 16.024], [1.92, 6.02, 6.512], [4.563, 8.34, 8.146], [1.911, 8.779, 17.682], [1.916, 9.595, 5.263], [5.369, 4.891, 10.155], [0.292, 7.362, 5.138], [3.914, 7.592, 11.157], [7.776, 1.51, 10.093], [8.717, 0.44, 5.839], [3.476, 9.358, 5.713], [0.119, 4.393, 5.556], [10.071, 3.192, 6.55], [1.208, 8.976, 16.176], [9.642, 1.796, 5.838], [0.574, 0.648, 8.338], [0.02, 1.654, 13.402], [0.453, 9.201, 11.927], [2.567, 3.281, 12.285], [8.234, 5.179, 7.452], [9.413, 4.178, 11.207], [5.866, 0.78, 7.341], [6.622, 5.906, 22.366], [7.508, 5.66, 15.748], [4.873, 7.019, 22.075], [5.639, 9.591, 16.614], [6.62, 4.533, 23.838], [5.02, 4.22, 19.755], [1.374, 3.242, 23.466], [8.89, 8.113, 14.494], [3.124, 4.533, 23.837], [6.523, 0.093, 20.247], [8.373, 8.492, 23.462], [3.236, 1.863, 18.332], [1.376, 9.748, 21.879], [1.267, 0.932, 18.266], [8.516, 4.629, 19.828], [10.251, 5.621, 20.337], [3.122, 5.906, 22.363], [3.122, 9.783, 23.838], [10.123, 0.659, 22.362], [10.123, 4.536, 23.839], [3.123, 2.092, 23.892], [6.623, 7.342, 23.891], [1.288, 9.816, 19.627], [1.374, 4.497, 21.882], [1.571, 4.789, 16.356], [2.164, 3.721, 17.912], [4.276, 1.489, 13.692], [10.119, 3.406, 19.074], [3.199, 3.163, 20.01], [8.371, 4.497, 21.883], [8.373, 3.242, 23.465], [8.548, 6.108, 18.405], [10.123, 2.094, 23.89], [3.122, 7.342, 23.888], [4.873, 1.771, 22.075], [10.123, 7.345, 23.89], [1.292, 6.059, 18.248], [10.131, 0.379, 20.287], [3.911, 6.775, 13.982], [8.371, 9.747, 21.878], [7.851, 1.956, 14.116], [6.997, 3.294, 19.484], [5.015, 2.884, 18.137], [3.1, 0.495, 20.146], [8.372, 7.022, 22.074], [3.058, 5.736, 20.189], [6.656, 5.666, 20.246], [6.937, 2.311, 17.67], [3.203, 6.393, 16.511], [6.184, 7.74, 15.916], [10.2, 1.984, 17.497], [6.622, 0.656, 22.365], [6.14, 1.112, 16.242], [4.585, 0.225, 18.079], [10.122, 9.785, 23.831], [1.374, 8.492, 23.462], [4.872, 9.744, 21.881], [1.374, 1.774, 22.075], [8.352, 9.988, 19.571], [1.441, 4.425, 19.741], [4.874, 4.495, 21.88], [6.624, 2.092, 23.891], [6.623, 9.783, 23.837], [4.873, 8.49, 23.464], [2.447, 4.367, 14.619], [8.372, 1.773, 22.074], [3.122, 0.656, 22.366], [3.209, 7.014, 18.555], [1.372, 7.022, 22.073], [4.662, 9.673, 19.774], [10.122, 5.908, 22.366], [4.874, 3.241, 23.464], [10.129, 5.512, 16.323], [9.415, 10.396, 14.348], [8.374, 1.159, 18.432], [2.381, 0.727, 11.545], [1.172, 10.328, 15.276], [5.408, 7.143, 11.722], [3.962, 8.934, 15.698], [2.932, 8.469, 19.965], [1.707, 7.809, 15.136], [6.082, 1.191, 14.199], [8.395, 3.433, 16.777], [8.164, 1.449, 11.652], [9.083, 2.913, 12.762], [2.224, 1.853, 14.517], [6.636, 9.793, 14.498], [6.566, 6.683, 17.642], [10.139, 7.154, 17.917], [3.319, 5.087, 12.982], [10.059, 8.583, 19.331], [9.303, 0.763, 16.123], [9.682, 6.871, 10.864], [4.902, 8.199, 18.317], [7.302, 9.028, 18.054], [7.198, 7.618, 13.822]]}, "structure_after_r2SCAN": {"cell_angstrom": [10.5, 10.5, 29.0], "elements": "O O Si O O O O O O Si Si Si Si O O Si O Si O O O Si Si O O Si O O Si O O O O Si O Si Si O O Si O O O O O O O O Si O O O Si O O O O Si Si Si Si O Si Si O O O O O Si O O Hf O O Hf O Hf Hf O O O Hf Hf O O Hf O Hf O Hf O O O Hf O Hf O O O O O Hf O O O O O O O O O O O O O O O O Hf O O Hf Hf O O O Hf O O Hf Hf O O O Hf O O Hf Hf O Hf Hf Hf O Ce O O O O O O O Sn O O Sn Ce O Ce Sn Sn O O O O O Ce", "tags": "110010010100100011101110111010101001111001101001011001010110000100111010212121212121211122222212111112212222111211112111111211222211222212212122111111111111111111111111", "positions_angstrom": [[10.178, 8.811, 16.404], [4.321, 8.383, 9.72], [0.344, 5.976, 6.035], [9.718, 9.804, 5.223], [3.924, 2.552, 10.058], [4.152, 6.838, 7.722], [7.251, 0.693, 5.108], [8.306, 8.83, 11.91], [0.529, 8.757, 7.342], [9.625, 8.498, 11.081], [0.458, 9.596, 8.714], [3.5, 6.407, 6.294], [5.872, 5.588, 11.484], [6.832, 5.11, 6.585], [0.654, 3.058, 7.766], [5.507, 4.121, 6.453], [7.097, 0.084, 9.54], [3.297, 7.722, 15.016], [8.132, 5.531, 9.062], [6.113, 8.684, 7.727], [1.19, 2.538, 10.153], [5.254, 3.359, 9.538], [8.752, 5.579, 10.588], [4.323, 5.068, 5.838], [3.121, 8.847, 11.892], [1.904, 9.708, 11.265], [4.896, 5.808, 18.035], [5.189, 3.599, 7.961], [0.208, 2.071, 8.986], [5.562, 2.706, 5.581], [7.475, 5.792, 11.632], [8.28, 10.356, 7.311], [3.188, 1.962, 16.031], [6.818, 10.139, 7.994], [4.544, 0.043, 5.191], [8.873, 4.934, 15.467], [2.573, 2.312, 10.943], [5.252, 4.772, 12.722], [9.667, 9.177, 9.596], [5.759, 1.071, 5.744], [3.595, 9.379, 7.342], [3.029, 6.291, 11.17], [6.61, 2.595, 9.955], [9.48, 6.137, 6.964], [9.413, 4.548, 14.003], [8.721, 3.647, 7.315], [3.735, 7.748, 5.332], [1.744, 9.336, 9.692], [0.486, 8.895, 5.708], [9.148, 1.922, 9.402], [0.654, 3.17, 15.836], [1.92, 6.02, 6.512], [4.563, 8.34, 8.146], [1.971, 8.98, 17.453], [1.916, 9.595, 5.263], [5.388, 4.872, 10.134], [0.292, 7.362, 5.138], [3.917, 7.657, 11.117], [7.766, 1.46, 10.152], [8.717, 0.44, 5.839], [3.476, 9.358, 5.713], [0.119, 4.393, 5.556], [10.071, 3.192, 6.55], [1.211, 9.196, 15.995], [9.642, 1.796, 5.838], [0.574, 0.648, 8.338], [-0.031, 1.778, 13.22], [0.432, 9.23, 11.892], [2.574, 3.37, 12.165], [8.234, 5.179, 7.452], [9.397, 4.191, 11.084], [5.866, 0.78, 7.341], [6.709, 6.054, 22.076], [7.61, 5.943, 15.424], [4.96, 7.167, 21.785], [5.658, 9.82, 16.312], [6.708, 4.681, 23.548], [5.079, 4.412, 19.458], [1.461, 3.39, 23.176], [8.972, 8.278, 14.296], [3.211, 4.681, 23.547], [6.609, 0.253, 19.963], [8.46, 8.64, 23.172], [3.322, 2.045, 18.07], [1.462, 9.895, 21.59], [1.335, 1.113, 18.0], [8.578, 4.771, 19.537], [10.321, 5.762, 20.043], [3.209, 6.054, 22.074], [3.209, 9.931, 23.548], [10.21, 0.807, 22.072], [10.21, 4.683, 23.549], [3.21, 2.24, 23.603], [6.71, 7.49, 23.601], [1.375, 9.989, 19.367], [1.461, 4.645, 21.593], [1.604, 4.959, 16.146], [2.305, 3.935, 17.662], [4.285, 1.549, 13.432], [10.204, 3.572, 18.752], [3.277, 3.308, 19.758], [8.458, 4.645, 21.594], [8.46, 3.39, 23.176], [8.584, 6.288, 18.161], [10.21, 2.242, 23.6], [3.209, 7.49, 23.599], [4.96, 1.918, 21.786], [10.21, 7.493, 23.6], [1.368, 6.251, 18.023], [10.209, 0.562, 19.986], [3.847, 6.94, 13.74], [8.458, 9.895, 21.588], [7.385, 2.882, 13.804], [7.062, 3.461, 19.176], [5.08, 3.094, 17.838], [3.184, 0.648, 19.856], [8.459, 7.169, 21.785], [3.176, 5.872, 19.901], [6.724, 5.827, 19.957], [6.986, 2.497, 17.351], [3.209, 6.631, 16.248], [6.24, 7.995, 15.608], [10.242, 2.114, 17.235], [6.709, 0.804, 22.076], [6.171, 1.308, 15.92], [4.713, 0.439, 17.821], [10.209, 9.933, 23.542], [1.461, 8.64, 23.172], [4.959, 9.892, 21.591], [1.461, 1.922, 21.786], [8.434, 10.159, 19.306], [1.523, 4.581, 19.474], [4.961, 4.643, 21.591], [6.711, 2.24, 23.602], [6.71, 9.931, 23.547], [4.96, 8.638, 23.175], [2.497, 4.476, 14.454], [8.46, 1.921, 21.785], [3.209, 0.804, 22.077], [3.291, 7.185, 18.289], [1.459, 7.17, 21.784], [4.747, 9.842, 19.494], [10.209, 6.055, 22.077], [4.961, 3.389, 23.174], [10.187, 5.751, 16.138], [9.434, 10.461, 14.111], [8.416, 1.313, 18.133], [2.33, 0.77, 11.525], [1.134, 10.576, 15.155], [5.427, 7.181, 11.617], [4.014, 9.15, 15.382], [3.039, 8.623, 19.706], [1.703, 8.088, 14.896], [6.139, 1.431, 13.865], [8.399, 3.714, 16.542], [8.118, 1.394, 11.733], [9.035, 3.07, 12.702], [2.256, 1.987, 14.291], [6.855, 10.072, 14.164], [6.653, 6.93, 17.369], [10.194, 7.317, 17.714], [3.31, 5.19, 12.827], [10.142, 8.733, 19.125], [9.201, 1.104, 15.73], [9.727, 6.87, 10.834], [4.958, 8.413, 17.99], [7.396, 9.138, 17.81], [7.256, 7.726, 13.632]]}, "run_times": ["melt and quench of 2 cells with the learned potential PET-MAD, 64 runs (168 atoms): 2,200 to 5,643 s each on 4 vCPUs (AMD EPYC, Intel Xeon).", "r²SCAN relaxation, 127 runs (168 atoms): 482 to 7,716 s each on 16 vCPUs (AMD EPYC, Intel Xeon).", "HSE06 single point, 4 runs (168 atoms): 494 to 1,278 s each on 16 vCPUs (AMD EPYC, Intel Xeon)."]}